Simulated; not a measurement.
{"formula": "ScAlSe3", "space_group": "Ama2", "property": "spontaneous polarisation and its reversal", "method": {"name": "r²SCAN+rVV10, by the Berry phase along a path from a relaxed non-polar structure, at 0 K", "program": "The DFT code, with our own scripts for that structure, the path, the branch and the barrier", "known_error": "The error of these figures isn't known, since our tests against measurement counted no such run."}, "notes": ["Of three far references that were found, DFT was given only the two that a learned potential, PET-OMat, chose after relaxing each itself. No value here is the potential's.", "References were sought only in the crystal's primitive cell. An antipolar order that needs a larger cell wasn't tried, and could lie far lower, even below the crystal.", "The search can miss a real ferroelectric, as in our tests it did NaNO₂, which reverses by turning its groups.", "The remaining notes are on the crystal's structure and ground state.", "The gap in r²SCAN+rVV10 is typically 20 to 30% too narrow, by our tests."], "caution": "Some of these results are doubtful; see the notes after them.", "values": {"spontaneous_polarisation_μC_per_cm2": null, "switching_barrier_upper_bound_meV_per_atom": null, "polar_well_depth_upper_bound_meV_per_atom": null, "ideal_switching_field_upper_bound_MV_per_cm": null}, "structure": {"cell": {"a": 3.863, "b": 21.444, "c": 6.375}, "sites": [["Sc", "4b", 0.25, 0.1714, 0], ["Al", "4b", 0.25, 0.3751, 0.0724], ["Se", "4b", 0.25, 0.0747, 0.7225], ["Se", "4b", 0.25, 0.2754, 0.2504], ["Se", "4b", 0.25, 0.3865, 0.7064]], "relaxed_in": "r²SCAN+rVV10", "starting_structure": "a calculated one from the Alexandria database"}, "ground_state": {"method": "r²SCAN+rVV10", "program": "dft", "energy_above_hull_meV_per_atom": 25, "magnetic_order": "none"}, "notes_on_the_results": {"notes": ["This run failed a check, so its figures are only in these notes, as calculated, and aren't given as values. The route that was found is so long and so high that it says little of the crystal's own polarisation.", "The polarisation came out as 29.7 μC/cm², along +c. The polarisation is the change from the reference, a non-polar structure halfway to the reversed crystal, on the one branch that the Berry phase follows over 11 points of a path from there to the crystal, which are interpolated and not relaxed. It is the charge that this route carries, and one that moves other atoms, or turns whole molecules, can give another size or the opposite sign.", "Relaxed with its symmetry held, the reference has space group C2/c, and came out 283 meV per atom above the crystal.", "With its own axes and origin, it has a = 6.779 Å, b = 19.663 Å, c = 3.817 Å and beta = 104.41°, with Sc at 4e (0, 0.6406, 0.25), Al at 4e (0, 0.8405, 0.25), Se at 4c (0.25, 0.25, 0) and Se at 8f (0.246, 0.0873, 0.6172).", "From the reference to the crystal, the crystal's sites move along the polarisation by Sc +0.15, Al +0.61, Se1 0.00, Se2 +0.15 and Se3 −0.15 Å, measured from the mean of the Se atoms. The largest shift in any direction is 1.36 Å, of Al.", "Barrier to reversal: at most 323 meV per atom, at 60% of the way from the crystal to the reference. The points between the two are interpolated and not relaxed, so the hump may be far smaller or absent on a better path, and another route could be easier. Without the hump, the barrier would be the reference's own height.", "Ideal switching field: at most 202 MV/cm, from the path's steepest slope of the energy against the polarisation, with the whole crystal turning over at once. Real crystals switch at far lower fields, by moving the walls between domains, if they don't break down first.", "The path has a gap at every point that was calculated, and the reference's is 0.59 eV.", "The search found only far references, which take a large shear, or a shift of over 1.2 Å for some atom or 0.56 Å as a root mean square. A real crystal may well not switch by so long a route.", "A path with a barrier of over 300 meV per atom doesn't show that a field could reverse the crystal.", "The remaining notes are on the crystal's structure and ground state.", "The crystal lies 25 meV per atom above another structure of this formula, one built by analogy with a form of ScGaSe₃, in space group Pnma."]}, "run_times": {"this_property": ["The learned potential PET-OMat, screening of polarisation-switching paths (10 atoms, 3 paths): 16 s on 4 vCPUs (Intel Xeon).", "r²SCAN+rVV10 relaxation, 5 runs (10 atoms): from 8 s (36 k-points, 11 steps) to 12 s (84 k-points, 6 steps) on 16 vCPUs, summing to 53 s.", "r²SCAN+rVV10 single point (10 atoms, 400 k-points): 12 s on 16 vCPUs (AMD EPYC).", "r²SCAN+rVV10 single point with band energies (10 atoms, 96 k-points, bands at 195 k-points): 15 s on 16 vCPUs (AMD EPYC).", "r²SCAN+rVV10 single point with band energies (10 atoms, 96 k-points, bands at 20 k-points): 19 s on 4 vCPUs (Intel Xeon).", "r²SCAN+rVV10 single point with Berry-phase polarisation, 10 runs (10 atoms, 225 k-points): 8 to 40 s each on 16 vCPUs, summing to 2.7 min.", "r²SCAN+rVV10 single point with Berry-phase polarisation (10 atoms, 225 k-points): 39 s on 4 vCPUs (Intel Xeon).", "Together these used 69 vCPU-minutes."]}}